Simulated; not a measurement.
{"formula": "SrZnPF", "space_group": "P4/nmm", "property": "orbital make-up of the electronic states", "method": {"name": "r²SCAN, with Löwdin's projections of the states", "program": "our DFT code", "known_error": "In our tests on 61 crystals, our DFT code and VASP agreed within 0.05 eV on a centre and 1 point on a share nine times in ten, but another choice of orbitals often changes a share by 10 to 60% of itself, and typically moves a centre by 0.1 eV, or by 0.3 for an early metal's d and 0.7 for a metal's p."}, "notes": ["Our DFT code projects the states on free atoms' orbitals, made orthogonal by Löwdin's method, and our own script averages over energy, so counts and shares are approximate.", "A shell's centre is the mean energy of the middle 80% of its filled states, over all its element's atoms, and its marks are the means around their 10% and 90% points. Its count includes its share of the bonds, so a formally empty shell has one too.", "What a shell has below the lowest energy that is counted, as in the 2s bands of N, O and F, is left out, so its count can be short.", "In our tests against measurement (in arXiv:1505.05245 and arXiv:2007.11150), r²SCAN put the d states of Zn and Cd 1.6 to 3.2 eV too high.", "Energies are from the valence-band top, and states are counted down to −12 eV, or −17 for Zn 3d. A shell may have gaps between its marks, so its centre is a mean and needn't be a level. Weight in a distant band can pull a mark far out, and the centre too.", "The shares of the highest filled and the lowest empty state are means over any states that are degenerate with them. Those within 0.3 eV can differ, since a flatter band nearby can outweigh that state.", "The empty d shell of Sr is projected on for the shares, and not for the counts.", "The d shell of Sr is wide enough to take in part of the neighbours' states, so its weight in the filled states can be too high.", "The remaining notes are on the crystal's structure and ground state.", "The gap in r²SCAN is typically 20 to 30% too narrow, by our tests."], "caution": "Some of these results are doubtful; see the notes after them.", "structure": {"origin_choice": 2, "cell": {"a": 4.014, "c": 9.014}, "sites": [["Sr", "2c", 0.25, 0.25, 0.3411], ["Zn", "2a", 0.75, 0.25, 0], ["P", "2c", 0.25, 0.25, 0.8394], ["F", "2b", 0.75, 0.25, 0.5]], "relaxed_in": "r²SCAN", "starting_structure": "a measured one from the Crystallography Open Database"}, "values": {"filled_shells": {"Zn 3d": {"electrons_per_atom": 10.0, "centre_eV": -7.19, "lower_mark_eV": -7.6, "upper_mark_eV": -6.8}, "P 3p": {"electrons_per_atom": 4.8, "centre_eV": -2.4, "lower_mark_eV": -5.4, "upper_mark_eV": -0.7}, "F 2p": {"electrons_per_atom": 5.8, "centre_eV": -5.86, "lower_mark_eV": -6.4, "upper_mark_eV": -5.2}}, "shares_within_0.3_eV_of_the_valence_band_top_percent": {"P 3p": 85, "Sr 4d": 6, "Zn 3d": 5, "F 2p": 1, "the rest": 3}, "shares_within_0.3_eV_of_the_conduction_band_bottom_percent": {"Sr 4d": 19, "P 3p": 3, "Zn 3d": 1, "F 2p": 1, "the rest": 77}, "shares_of_the_highest_filled_state_percent": {"P 3p": 87, "Sr 4d": 6, "Zn 3d": 5, "F 2p": 1, "the rest": 1}, "shares_of_the_lowest_empty_state_percent": {"Sr 4d": 21, "Zn 3d": 1, "the rest": 78}}, "ground_state": {"method": "r²SCAN", "program": "our DFT code", "energy_above_hull_meV_per_atom": 0, "magnetic_order": "none"}, "notes_on_the_results": {"notes": ["The rest of the states lies in shells that aren't named, such as most elements' outer s, or in no orbital, as between the atoms. At the conduction-band bottom it is so large that the named shells are a poor description. Most metals' empty p shells aren't projected on, so their neighbours' counts and shares take in part of that weight."]}, "run_times": {"this_property": ["Our DFT code, r²SCAN single point with density of states, 2 runs (8 atoms, 108 k-points, 1,176-point k-mesh for the density of states): 4 to 6 s each on 16 vCPUs (AMD EPYC).", "Of these, the runs added for the analysis of the shells used 64 vCPU-seconds.", "Of these, the runs added for the analysis of the band edges used 96 vCPU-seconds."]}}